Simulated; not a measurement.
{"formula": "Ag3PtRh3O8", "space_group": "C2/m", "property": "band gap under pressure", "method": {"name": "r²SCAN, from cells of slightly less and more volume with the shape and atoms relaxed, at 0 K", "program": "dft", "known_error": "In our tests of r²SCAN on nine mostly stiff crystals without moments, the gap's dE/d ln V was on average 1.0 eV from the measured one and its dE/dP 7 meV per GPa, though a soft crystal's error per GPa can be many times that."}, "notes": ["The slopes leave out spin–orbit coupling, which can change them.", "The remaining notes are on the crystal's structure and ground state.", "r²SCAN puts Cu's and Ag's filled d levels too high, so such a compound's gap is typically 0.8 to 1.5 eV too narrow, and can close."], "values": {"gap_slope_with_pressure_meV_per_GPa": 25.4, "gap_slope_with_log_volume_eV": -3.47, "least_direct_gap_slope_with_log_volume_eV": -2.83, "hydrostatic_bulk_modulus_GPa": 137}, "structure": {"cell": {"a": 10.671, "b": 6.165, "c": 7.183, "beta": 120.31}, "sites": [["Ag", "2a", 0, 0, 0], ["Ag", "4e", 0.25, 0.25, 0], ["Pt", "2d", 0, 0.5, 0.5], ["Rh", "2c", 0, 0, 0.5], ["Rh", "4f", 0.25, 0.25, 0.5], ["O", "4i", 0.1114, 0, 0.3373], ["O", "4i", 0.3887, 0, 0.6607], ["O", "8j", 0.1372, 0.2518, 0.6609]], "relaxed_in": "r²SCAN", "starting_structure": "a calculated one from the Alexandria database"}, "ground_state": {"method": "r²SCAN", "program": "dft", "energy_above_hull_meV_per_atom": 49, "band_gap_eV": 0.82, "band_gap_with_spin_orbit_eV": 0.85, "magnetic_order": "none"}, "notes_on_the_results": {"notes": ["With 2% less and more volume (steps of 0.02 in ln V), and the shape and atoms relaxed, the pressure changes by +2.85 and −2.61 GPa, which is a bulk modulus of 137 GPa. Each 1% of volume changes a by 0.37%, b by 0.36% and c by 0.24%, and the angles too.", "The r²SCAN gap changes by +71 meV when squeezed and by −67 meV when stretched, so dE/d ln V is −3.47 eV and dE/dP is 25.4 meV per GPa.", "The least direct gap changes by +56 meV when squeezed and by −57 meV when stretched, so its dE/d ln V is −2.83 eV and its dE/dP is 20.7 meV per GPa."]}, "run_times": {"this_property": ["r²SCAN relaxation in a fixed cell, 9 runs (15 atoms, 180 k-points): from 7 s (2 steps) to 34 s (4 steps) on 16 vCPUs, summing to 2.4 min.", "r²SCAN single point with band energies, 3 runs (15 atoms, 5×5×5 k-mesh): from 8 s to 12 s (both of those: bands at 53 k-points) on 16 vCPUs (Intel Xeon), summing to 31 s.", "Together these used 47 vCPU-minutes."]}}